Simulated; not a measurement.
{"formula": "VNCl4", "space_group": "P-1", "property": "relaxed structure and formation energy", "method": {"name": "r²SCAN+U+rVV10 (U = 1 eV on V)", "program": "dft", "known_error": "On oxides and halides with a U in our tests, it missed measured formation enthalpies by 0.03 eV per atom and volumes by 2% on average. Its competing phases and elements may have used any of our builds. Put on one zero, their energies agreed within 0.13 meV per atom in nine of ten, but about one magnetic run in fifty ended in another state."}, "notes": ["A learned potential took the relaxation's first steps, and DFT finished it. No distortion of lower symmetry was looked for, except any that an order of spins or orbitals brings, so the crystal may be unstable against one.", "The hull is built from a list of measured and predicted phases of these elements, in the same method. Most of those were relaxed by a learned potential and then loosely by DFT, which in a few left the potential's cell as it was.", "The energies of the metals with a U, and of O₂, F₂ and Cl₂, each have a shift that is fitted to measured formation enthalpies.", "A label such as Cl1 counts that element's sites, in the structure's order.", "The formation energy is relative to V's fitted energy, N₂ molecules and Cl₂'s fitted energy.", "Our list of phases has no other structure of this formula, so none was compared.", "In our tests on five chlorides and bromides, the gap in r²SCAN with a U was up to 1.5 eV too narrow."], "structure": {"cell": {"a": 5.886, "b": 7.061, "c": 7.564, "alpha": 108.3, "beta": 95.29, "gamma": 112.06}, "sites": [["V", "2i", 0.2348, -0.0012, 0.3457], ["N", "2i", 0.4085, 0.148, 0.2408], ["Cl", "2i", 0.0181, 0.2058, 0.4471], ["Cl", "2i", 0.0571, 0.2681, 0.909], ["Cl", "2i", 0.4008, 0.6924, 0.8404], ["Cl", "2i", 0.4529, 0.7742, 0.3443]], "relaxed_in": "r²SCAN+U+rVV10 (U = 1 eV on V)", "before_relaxation": {"source": "a calculated one from the Materials Project", "space_group": "P-1", "cell": {"a": 5.998, "b": 7.674, "c": 8.22, "alpha": 108.14, "beta": 93.89, "gamma": 112.83}, "sites": [["V", "2i", 0.2415, 0.0038, 0.357], ["N", "2i", 0.4125, 0.1484, 0.2583], ["Cl", "2i", 0.0292, 0.1932, 0.4537], ["Cl", "2i", 0.0324, 0.2492, 0.8755], ["Cl", "2i", 0.4179, 0.7019, 0.8269], ["Cl", "2i", 0.4609, 0.7993, 0.3582]]}}, "values": {"formation_energy_eV_per_atom": -0.692, "energy_above_hull_meV_per_atom": 329, "band_gap_eV": 1.61, "gap_is_direct": false, "least_direct_gap_eV": 1.71, "density_g_per_cm3": 2.56, "volume_Å3_per_atom": 22.38, "magnetic_order": "none", "dimensions_of_bonding": 1, "is_polar": false, "nearest_neighbours_Å": {"N–Cl": 1.59, "V–N": 1.63, "V–Cl": 2.21}, "neighbours": {"V": "1 N at 1.63 Å and 5 Cl at 2.21 to 2.65 Å [VNCl₅ octahedron, uneven bonds, angles 80 to 99°; 1 more Cl at 3.21 Å]", "N": "1 Cl at 1.59 Å and 1 V at 1.63 Å (Cl–N–V 174°)", "Cl1": "2 V at 2.29 and 2.65 Å (100° apart)", "Cl2": "1 V at 2.21 Å", "Cl3": "1 N at 1.59 Å", "Cl4": "2 V at 2.38 and 2.47 Å (100° apart)"}, "shortest_distances_of_other_pairs_Å": {"V–V": 3.71}, "lowest_mixture_of_other_formulas": [{"formula": "VCl4", "space_group": "P2/m", "share_of_atoms": 0.833, "formation_energy_eV_per_atom": -1.225, "structure_is_by_analogy": true}, {"formula": "N2", "share_of_atoms": 0.167}], "energy_above_that_mixture_meV_per_atom": 329}, "notes_on_the_results": {"notes": ["Through its 5 Cl, V shares edges with 2 V. That count leaves out N.", "The strongest bonds, judged by their lengths, form chains, and the shortest contact between those is Cl–Cl at 3.16 Å.", "No moments survive from a start with parallel spins.", "Occupations of the d shells' natural orbitals, out of 1 for each spin, with U = 1 eV on V: V, 0.45 × 2, 0.34, 0.33, 0.18 in both spins.", "The band gap is indirect, from the zone-boundary point k = (0, 0.5, −0.5) to the zone-boundary point k = (0, 0, 0.5). The least direct gap lies at a point near k = (0.13, 0.41, −0.33). Here k is in the reciprocal axes of the conventional cell."]}, "run_times": {"relaxation_and_ground_state": ["r²SCAN+U+rVV10 single point (12 atoms, 36 k-points, spin-polarised): 9 s on 16 vCPUs (AMD EPYC).", "r²SCAN+U+rVV10 relaxation, 3 runs (12 atoms): from 7 s (48 k-points, 2 steps) to 17 s (36 k-points, 11 steps) on 16 vCPUs (AMD EPYC), summing to 38 s.", "r²SCAN+U+rVV10 single point with band energies, 3 runs (12 atoms, 160 k-points): from 8 s (bands at 15 k-points) to 13 s (bands at 59 k-points) on 16 vCPUs (AMD EPYC), summing to 33 s.", "Together these used 21 vCPU-minutes."]}}